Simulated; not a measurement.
{"material": "Pd on diamond(001)", "family": "contacts to diamond", "design": {"semiconductor": "diamond", "face": "(001)", "contact": "Pd", "termination": null}, "name": "Pd on diamond(001)", "semiconductor": "diamond", "semiconductor_face": "(001)", "contact": "Pd", "contact_structure": "fcc", "contact_space_group": "Fm-3m", "spin": "none, so any magnetic order is left out", "terminating_element": null, "segregated_element": null, "method": "Periodic cells of alternating semiconductor and contact, each with two interfaces and its own orientation of the contact, which takes the strain. The learned potential PET-MAD chose each cell's endings and arrangement. Our DFT code then relaxed all but the semiconductor's middle in r²SCAN (PAW, 480 eV). A barrier joins r²SCAN's Fermi level to the bulk's HSE06 band edges through the electrostatic potential in that middle, with spin–orbit coupling in the valence edge. It and the interface energy are means of the cell's two interfaces. The interface energy is against the bulk semiconductor and the strained contact, whose strain energy is the learned potential's, at the chemical potentials given, which are in the middle of any range that is left free, and against the pure element for any added atoms. That with no reservoir has each cell at the potentials that favour it least, of those that the two crystals allow. A relaxation has settled once its forces are under 0.12 eV/Å and the next step promises under 0.03 eV, or once they are under 0.35 eV/Å and two steps have gained under 0.03 eV.", "check_against_measurements": {"summary": "This method failed its comparison with measurements on such contacts. Against published hole barriers of 38 contacts on bare or terminated diamond, it was 0.62 eV off (root mean square), and 0.31 eV too high on average. The difference between two contacts or terminations was 0.66 eV off, which ties with the 0.67 eV of predicting none. Compounds and interface energies are unchecked. That comparison came before terminated faces were made to keep their order, and a rerun of most of those cases was no better. The calculated gap is 5.30 eV, against a measured 5.47 (as quoted by Baumann and Nemanich, Journal of Applied Physics 83, 2072, 1998). So these values are this method's, and aren't known to be a real contact's.", "properties": {}}, "notes": ["every interface is clean and at 0 K; the search lets the outer 3 to 4 Å of each crystal mix, which for a reactive metal can take up most or all of the contact, as that may be only 11 Å thick", "the search is short and can miss the lowest arrangement, and the barriers have no image lowering or band bending", "the k-mesh is shifted to leave out the zone's centre, so states at a band's very edge aren't sampled; a negative barrier means that the Fermi level lies in the band, and its size is rough", "VASP supplied the band edges' small steps from the k-mesh to the true extrema, and the spin–orbit shift"], "electron_barrier_eV": 4.17, "hole_barrier_eV": 1.12, "hse06_band_gap_eV": 5.3, "interface_energy_J_per_m2": 3.72, "interface_energy_with_no_reservoir_J_per_m2": 3.72, "values_are": "means over the cells", "cells_without_a_result": 0, "barrier_standard_error_eV": 0.11, "barrier_standard_error_is": "from these cells' scatter", "chemical_potentials_against_the_elements_eV": {"C": 0.0, "Pd": 0.0}, "cells": [{"contact_face": "(111)", "contact_strains_percent": [5.2, 4.1], "area_angstrom2": 50.7, "formula": "C176Pd49", "electron_barrier_eV": 4.28, "hole_barrier_eV": 1.02, "interface_energy_J_per_m2": 3.45, "k_mesh": [6, 4, 1], "largest_force_eV_per_angstrom": 0.347, "relaxation_settled": true, "thickest_mixed_layer_angstrom": 0.0, "contact_atoms": 49, "contact_atoms_over_3.6_angstrom_from_the_semiconductors": 35, "structure_from_the_learned_potential": {"lattice_angstrom": [[-5.035, 0.0, 0.0], [-2.518, -10.071, 0.0], [-1.296, -2.89, 35.392]], "species": ["Pd", "Pd", "Pd", "Pd", "Pd", "Pd", "Pd", "Pd", "Pd", "Pd", "Pd", "Pd", "Pd", "Pd", "C", "C", "C", "C", "C", "C", "C", "C", "C", "C", "C", "C", "C", "C", "C", "C", "C", "C", "C", "C", "C", "C", "C", "C", "C", "C", "C", "C", "C", "C", "C", "C", "C", "C", "C", "C", "C", "C", "C", "C", "C", "C", "C", "C", "C", "C", "C", "C", "C", "C", "C", "C", "C", "C", "C", "C", "C", "C", "C", "C", "C", "C", "C", "C", "C", "C", "C", "C", "C", "C", "C", "C", "C", "C", "C", "C", "C", "C", "C", "C", "C", "C", "C", "C", "C", "C", "C", "C", "C", "C", "C", "C", "C", "C", "C", "C", "C", "C", "C", "C", "C", "C", "C", "C", "C", "C", "C", "C", "C", "C", "C", "C", "C", "C", "C", "C", "C", "C", "C", "C", "C", "C", "C", "C", "C", "C", "C", "C", "C", "C", "C", "C", "C", "C", "C", "C", "C", "C", "C", "C", "C", "C", "C", "C", "C", "C", "C", "C", "C", "C", "C", "C", "C", "C", "C", "C", "C", "C", "C", "C", "C", "C", "C", "C", "C", "C", "C", "C", "C", "C", "C", "C", "C", "C", "C", "C", "Pd", "Pd", "Pd", "Pd", "Pd", "Pd", "Pd", "Pd", "Pd", "Pd", "Pd", "Pd", "Pd", "Pd", "Pd", "Pd", "Pd", "Pd", "Pd", "Pd", "Pd", "Pd", "Pd", "Pd", "Pd", "Pd", "Pd", "Pd", "Pd", "Pd", "Pd", "Pd", "Pd", "Pd", "Pd"], "cartesian_positions_angstrom": [[-3.311, -5.031, -13.856], [-3.298, -7.886, -13.827], [-3.29, -2.178, -13.83], [-5.743, -9.307, -13.756], [-0.705, -0.754, -13.761], [-5.752, -3.583, -13.729], [-5.757, -6.473, -13.727], [-2.51, -9.217, -11.67], [-2.506, -0.856, -11.672], [-2.537, -3.627, -11.658], [-2.539, -6.445, -11.659], [-5.052, -5.036, -11.466], [-5.051, -7.879, -11.303], [-5.048, -2.194, -11.306], [-5.033, -3.769, -9.837], [-5.028, -6.302, -9.837], [-2.511, -5.841, -9.718], [-2.513, -4.238, -9.718], [-2.512, -0.746, -9.664], [-2.512, -9.334, -9.659], [-5.031, -0.839, -9.648], [-5.024, -9.24, -9.649], [-3.786, -3.817, -8.965], [-3.784, -6.256, -8.96], [-1.241, -3.817, -8.962], [-6.275, -6.265, -8.964], [-3.762, -8.915, -8.872], [-3.765, -1.162, -8.876], [-1.262, -1.163, -8.875], [-6.292, -8.917, -8.881], [-3.748, -7.571, -8.08], [-3.762, -2.507, -8.083], [-1.274, -2.506, -8.078], [-6.302, -7.576, -8.079], [-3.82, -5.036, -7.988], [-6.249, -5.042, -7.992], [-1.254, -0.006, -7.869], [-6.29, -10.071, -7.873], [-5.034, -2.515, -7.164], [-2.508, -7.562, -7.154], [-5.024, -7.563, -7.172], [-2.519, -2.511, -7.16], [-2.513, -5.038, -7.133], [-5.035, -5.037, -7.101], [-7.548, -10.076, -7.032], [-5.034, -10.074, -7.032], [-2.515, -3.767, -6.253], [-2.517, -6.303, -6.245], [-5.029, -3.766, -6.238], [-5.034, -6.311, -6.242], [-5.034, -1.281, -6.207], [-2.51, -1.28, -6.204], [-5.03, -8.796, -6.213], [-2.512, -8.801, -6.203], [-3.768, -3.767, -5.346], [-1.257, -3.775, -5.352], [-3.777, -6.3, -5.345], [-6.291, -6.305, -5.346], [-3.771, -1.275, -5.33], [-3.771, -8.796, -5.326], [-1.254, -1.28, -5.321], [-6.286, -8.803, -5.326], [-1.257, -5.038, -4.458], [-3.776, -5.033, -4.456], [-3.777, -10.072, -4.446], [-3.777, -0.005, -4.445], [-3.776, -2.516, -4.443], [-6.295, -7.556, -4.445], [-3.775, -7.552, -4.444], [-1.26, -2.529, -4.444], [-5.036, -10.071, -3.561], [-5.036, -7.553, -3.561], [-5.036, -5.036, -3.561], [-2.518, -10.071, -3.561], [-2.518, -7.553, -3.561], [-2.518, -5.036, -3.561], [-2.518, -2.518, -3.561], [-5.036, -2.518, -3.561], [-5.036, -8.812, -2.67], [-5.036, -6.294, -2.67], [-5.036, -3.777, -2.67], [-2.518, -8.812, -2.67], [-2.518, -6.294, -2.67], [-2.518, -3.777, -2.67], [-2.518, -1.259, -2.67], [-5.036, -1.259, -2.67], [-1.259, -1.259, -1.78], [-3.777, -8.812, -1.78], [-3.777, -6.294, -1.78], [-3.777, -1.259, -1.78], [-6.294, -8.812, -1.78], [-6.294, -6.294, -1.78], [-1.259, -3.777, -1.78], [-3.777, -3.777, -1.78], [-3.777, -10.071, -0.89], [-3.777, -7.553, -0.89], [-3.777, -5.036, -0.89], [-3.777, 0.0, -0.89], [-6.294, -7.553, -0.89], [-6.294, -5.036, -0.89], [-1.259, -2.518, -0.89], [-3.777, -2.518, -0.89], [-5.036, -2.518, 0.0], [-2.518, -10.071, 0.0], [-2.518, -7.553, 0.0], [-2.518, -2.518, 0.0], [-5.036, -10.071, 0.0], [-5.036, -7.553, 0.0], [-5.036, -5.036, 0.0], [-2.518, -5.036, 0.0], [-5.036, -1.259, 0.89], [-2.518, -8.812, 0.89], [-2.518, -6.294, 0.89], [-2.518, -1.259, 0.89], [-5.036, -8.812, 0.89], [-5.036, -6.294, 0.89], [-5.036, -3.777, 0.89], [-2.518, -3.777, 0.89], [-3.777, -3.777, 1.78], [-3.777, -1.259, 1.78], [-6.294, -8.812, 1.78], [-1.259, -3.777, 1.78], [-1.259, -1.259, 1.78], [-3.777, -8.812, 1.78], [-3.777, -6.294, 1.78], [-6.294, -6.294, 1.78], [-3.777, -2.518, 2.67], [-6.294, -10.071, 2.67], [-6.294, -7.553, 2.67], [-1.259, -2.518, 2.67], [-3.777, -10.071, 2.67], [-3.777, -7.553, 2.67], [-3.777, -5.036, 2.67], [-1.259, -5.036, 2.67], [-2.518, -5.036, 3.561], [-2.518, -2.518, 3.561], [-5.036, -10.071, 3.561], [-5.036, -5.036, 3.561], [-5.036, -2.518, 3.561], [-2.518, -10.071, 3.561], [-2.518, -7.553, 3.561], [-5.036, -7.553, 3.561], [-2.519, -6.31, 4.449], [-5.038, -8.798, 4.449], [-5.042, -6.306, 4.448], [-2.518, -3.759, 4.444], [-2.512, -8.8, 4.452], [-5.04, -3.759, 4.446], [-2.52, -1.276, 4.448], [-5.033, -1.274, 4.448], [-3.778, -3.765, 5.327], [-3.781, -6.305, 5.328], [-6.292, -8.797, 5.343], [-3.777, -1.272, 5.335], [-3.776, -8.797, 5.333], [-6.297, -6.312, 5.339], [-1.262, -3.759, 5.336], [-1.258, -1.272, 5.335], [-3.781, -5.035, 6.165], [-1.264, -5.035, 6.169], [-3.776, -10.07, 6.175], [-3.778, -0.002, 6.18], [-6.3, -7.555, 6.293], [-3.784, -2.521, 6.276], [-3.781, -7.548, 6.274], [-1.263, -2.515, 6.289], [-2.529, -5.033, 7.01], [-5.034, -5.036, 7.01], [-5.034, -10.068, 7.02], [-2.521, -10.07, 7.024], [-2.529, -2.515, 7.209], [-5.034, -2.515, 7.21], [-2.535, -7.557, 7.217], [-5.029, -7.555, 7.217], [-2.532, -6.208, 8.02], [-2.531, -3.859, 8.021], [-2.524, -1.168, 8.027], [-5.037, -3.859, 8.024], [-5.037, -6.207, 8.027], [-5.034, -1.172, 8.032], [-2.524, -8.901, 8.034], [-5.031, -8.901, 8.032], [-1.267, -4.275, 8.758], [-6.305, -5.789, 8.756], [-3.781, -4.246, 8.808], [-3.777, -0.759, 8.815], [-6.294, -9.247, 8.811], [-3.781, -5.828, 8.811], [-1.263, -0.831, 8.812], [-3.779, -9.321, 8.812], [-6.299, -8.11, 10.618], [-1.262, -1.959, 10.625], [-6.271, -5.026, 10.739], [-3.749, -3.628, 10.762], [-3.744, -6.444, 10.764], [-3.784, -0.886, 10.829], [-3.785, -9.184, 10.828], [-5.5, -6.505, 12.897], [-5.499, -3.565, 12.901], [-0.456, -0.7, 12.98], [-5.491, -9.371, 12.981], [-2.936, -2.206, 12.983], [-2.935, -7.865, 12.983], [-2.934, -5.035, 12.992], [-2.084, -6.468, 15.132], [-4.632, -5.039, 15.105], [-2.085, -3.601, 15.132], [-7.155, -9.36, 15.14], [-4.622, -7.907, 15.12], [-4.624, -2.168, 15.12], [-2.119, -0.714, 15.141], [-6.288, -7.919, 17.274], [-3.763, -6.475, 17.279], [-1.243, -5.033, 17.286], [-3.779, -0.734, 17.293], [-3.772, -9.35, 17.295], [-3.767, -3.608, 17.274], [-1.251, -2.155, 17.28], [-5.451, -9.363, 19.426], [-2.894, -7.914, 19.448], [-5.441, -6.476, 19.422], [-2.908, -2.188, 19.438], [-0.389, -0.723, 19.454], [-2.898, -5.043, 19.446], [-5.421, -3.581, 19.438]]}, "structure_relaxed_in_r2scan": {"lattice_angstrom": [[-5.035, 0.0, 0.0], [-2.518, -10.071, 0.0], [-1.235, -2.901, 35.386]], "species": ["Pd", "Pd", "Pd", "Pd", "Pd", "Pd", "Pd", "Pd", "Pd", "Pd", "Pd", "Pd", "Pd", "Pd", "C", "C", "C", "C", "C", "C", "C", "C", "C", "C", "C", "C", "C", "C", "C", "C", "C", "C", "C", "C", "C", "C", "C", "C", "C", "C", "C", "C", "C", "C", "C", "C", "C", "C", "C", "C", "C", "C", "C", "C", "C", "C", "C", "C", "C", "C", "C", "C", "C", "C", "C", "C", "C", "C", "C", "C", "C", "C", "C", "C", "C", "C", "C", "C", "C", "C", "C", "C", "C", "C", "C", "C", "C", "C", "C", "C", "C", "C", "C", "C", "C", "C", "C", "C", "C", "C", "C", "C", "C", "C", "C", "C", "C", "C", "C", "C", "C", "C", "C", "C", "C", "C", "C", "C", "C", "C", "C", "C", "C", "C", "C", "C", "C", "C", "C", "C", "C", "C", "C", "C", "C", "C", "C", "C", "C", "C", "C", "C", "C", "C", "C", "C", "C", "C", "C", "C", "C", "C", "C", "C", "C", "C", "C", "C", "C", "C", "C", "C", "C", "C", "C", "C", "C", "C", "C", "C", "C", "C", "C", "C", "C", "C", "C", "C", "C", "C", "C", "C", "C", "C", "C", "C", "C", "C", "C", "C", "Pd", "Pd", "Pd", "Pd", "Pd", "Pd", "Pd", "Pd", "Pd", "Pd", "Pd", "Pd", "Pd", "Pd", "Pd", "Pd", "Pd", "Pd", "Pd", "Pd", "Pd", "Pd", "Pd", "Pd", "Pd", "Pd", "Pd", "Pd", "Pd", "Pd", "Pd", "Pd", "Pd", "Pd", "Pd"], "cartesian_positions_angstrom": [[-3.371, -5.032, -13.838], [-3.333, -7.888, -13.808], [-3.326, -2.179, -13.815], [-5.78, -9.3, -13.76], [-0.744, -0.76, -13.767], [-5.791, -3.587, -13.738], [-5.797, -6.468, -13.737], [-2.537, -9.251, -11.662], [-2.54, -0.824, -11.666], [-2.538, -3.636, -11.64], [-2.538, -6.434, -11.64], [-5.062, -5.039, -11.446], [-5.075, -7.88, -11.324], [-5.068, -2.198, -11.329], [-5.032, -3.748, -9.84], [-5.034, -6.322, -9.839], [-2.514, -5.844, -9.722], [-2.512, -4.238, -9.724], [-2.52, -0.751, -9.676], [-2.519, -9.335, -9.671], [-5.031, -0.836, -9.67], [-5.035, -9.247, -9.666], [-3.79, -3.807, -8.967], [-3.792, -6.276, -8.968], [-1.238, -3.807, -8.963], [-6.274, -6.271, -8.964], [-3.77, -8.916, -8.888], [-3.769, -1.168, -8.884], [-1.265, -1.17, -8.893], [-6.302, -8.913, -8.889], [-3.767, -7.585, -8.089], [-3.755, -2.5, -8.084], [-1.271, -2.498, -8.085], [-6.316, -7.582, -8.091], [-3.826, -5.043, -8.0], [-6.246, -5.041, -7.997], [-1.257, -0.008, -7.882], [-6.29, -10.073, -7.879], [-5.032, -2.523, -7.174], [-2.523, -7.56, -7.165], [-5.043, -7.56, -7.17], [-2.513, -2.521, -7.164], [-2.519, -5.038, -7.143], [-5.036, -5.04, -7.102], [-7.552, -10.082, -7.04], [-5.032, -10.068, -7.037], [-2.515, -3.778, -6.254], [-2.517, -6.302, -6.258], [-5.031, -3.773, -6.246], [-5.032, -6.306, -6.245], [-5.033, -1.285, -6.219], [-2.519, -1.277, -6.214], [-5.036, -8.798, -6.213], [-2.519, -8.803, -6.213], [-3.773, -3.772, -5.353], [-1.256, -3.765, -5.354], [-3.773, -6.309, -5.355], [-6.294, -6.31, -5.356], [-3.779, -1.278, -5.333], [-3.779, -8.805, -5.331], [-1.256, -1.276, -5.336], [-6.295, -8.804, -5.33], [-1.262, -5.038, -4.468], [-3.773, -5.042, -4.465], [-3.776, -10.078, -4.448], [-3.776, -0.007, -4.447], [-3.775, -2.523, -4.448], [-6.294, -7.557, -4.446], [-3.776, -7.558, -4.448], [-1.259, -2.517, -4.446], [-5.036, -10.071, -3.561], [-5.036, -7.553, -3.561], [-5.036, -5.036, -3.561], [-2.518, -10.071, -3.561], [-2.518, -7.553, -3.561], [-2.518, -5.036, -3.561], [-2.518, -2.518, -3.561], [-5.036, -2.518, -3.561], [-5.036, -8.812, -2.67], [-5.036, -6.294, -2.67], [-5.036, -3.777, -2.67], [-2.518, -8.812, -2.67], [-2.518, -6.294, -2.67], [-2.518, -3.777, -2.67], [-2.518, -1.259, -2.67], [-5.036, -1.259, -2.67], [-1.259, -1.259, -1.78], [-3.777, -8.812, -1.78], [-3.777, -6.294, -1.78], [-3.777, -1.259, -1.78], [-6.294, -8.812, -1.78], [-6.294, -6.294, -1.78], [-1.259, -3.777, -1.78], [-3.777, -3.777, -1.78], [-3.777, -10.071, -0.89], [-3.777, -7.553, -0.89], [-3.777, -5.036, -0.89], [-3.777, 0.0, -0.89], [-6.294, -7.553, -0.89], [-6.294, -5.036, -0.89], [-1.259, -2.518, -0.89], [-3.777, -2.518, -0.89], [-5.036, -2.518, 0.0], [-2.518, -10.071, 0.0], [-2.518, -7.553, 0.0], [-2.518, -2.518, 0.0], [-5.036, -10.071, 0.0], [-5.036, -7.553, 0.0], [-5.036, -5.036, 0.0], [-2.518, -5.036, 0.0], [-5.036, -1.259, 0.89], [-2.518, -8.812, 0.89], [-2.518, -6.294, 0.89], [-2.518, -1.259, 0.89], [-5.036, -8.812, 0.89], [-5.036, -6.294, 0.89], [-5.036, -3.777, 0.89], [-2.518, -3.777, 0.89], [-3.777, -3.777, 1.78], [-3.777, -1.259, 1.78], [-6.294, -8.812, 1.78], [-1.259, -3.777, 1.78], [-1.259, -1.259, 1.78], [-3.777, -8.812, 1.78], [-3.777, -6.294, 1.78], [-6.294, -6.294, 1.78], [-3.777, -2.518, 2.67], [-6.294, -10.071, 2.67], [-6.294, -7.553, 2.67], [-1.259, -2.518, 2.67], [-3.777, -10.071, 2.67], [-3.777, -7.553, 2.67], [-3.777, -5.036, 2.67], [-1.259, -5.036, 2.67], [-2.518, -5.036, 3.561], [-2.518, -2.518, 3.561], [-5.036, -10.071, 3.561], [-5.036, -5.036, 3.561], [-5.036, -2.518, 3.561], [-2.518, -10.071, 3.561], [-2.518, -7.553, 3.561], [-5.036, -7.553, 3.561], [-2.521, -6.31, 4.459], [-5.034, -8.797, 4.456], [-5.037, -6.312, 4.458], [-2.519, -3.764, 4.448], [-2.518, -8.795, 4.458], [-5.04, -3.763, 4.449], [-2.513, -1.271, 4.448], [-5.038, -1.272, 4.449], [-3.779, -3.762, 5.336], [-3.78, -6.311, 5.342], [-6.293, -8.797, 5.344], [-3.775, -1.27, 5.34], [-3.778, -8.797, 5.346], [-6.296, -6.311, 5.346], [-1.263, -3.758, 5.343], [-1.259, -1.273, 5.345], [-3.779, -5.036, 6.164], [-1.259, -5.035, 6.172], [-3.778, -10.07, 6.175], [-3.782, 0.004, 6.177], [-6.293, -7.556, 6.296], [-3.777, -2.518, 6.291], [-3.778, -7.553, 6.295], [-1.258, -2.515, 6.298], [-2.529, -5.035, 7.014], [-5.028, -5.035, 7.018], [-5.038, -10.068, 7.023], [-2.522, -10.069, 7.028], [-2.522, -2.516, 7.234], [-5.031, -2.514, 7.236], [-2.521, -7.556, 7.227], [-5.032, -7.554, 7.23], [-2.519, -6.212, 8.031], [-2.526, -3.862, 8.036], [-2.527, -1.169, 8.039], [-5.025, -3.861, 8.038], [-5.035, -6.21, 8.034], [-5.034, -1.169, 8.045], [-2.528, -8.896, 8.042], [-5.032, -8.896, 8.038], [-1.259, -4.277, 8.774], [-6.297, -5.786, 8.775], [-3.776, -4.256, 8.827], [-3.779, -0.75, 8.824], [-6.296, -9.25, 8.816], [-3.776, -5.832, 8.819], [-1.264, -0.816, 8.822], [-3.78, -9.316, 8.823], [-6.285, -8.123, 10.609], [-1.249, -1.938, 10.613], [-6.268, -5.027, 10.733], [-3.753, -3.635, 10.755], [-3.752, -6.438, 10.753], [-3.766, -0.863, 10.83], [-3.768, -9.203, 10.83], [-5.504, -6.512, 12.903], [-5.504, -3.564, 12.905], [-0.454, -0.709, 12.993], [-5.491, -9.362, 12.993], [-2.947, -2.203, 12.976], [-2.945, -7.868, 12.979], [-2.92, -5.038, 12.995], [-2.077, -6.478, 15.142], [-4.628, -5.044, 15.096], [-2.081, -3.599, 15.14], [-7.16, -9.361, 15.15], [-4.618, -7.906, 15.141], [-4.622, -2.175, 15.136], [-2.124, -0.714, 15.147], [-6.283, -7.927, 17.285], [-3.748, -6.48, 17.278], [-1.218, -5.034, 17.28], [-3.763, -0.738, 17.296], [-3.758, -9.354, 17.303], [-3.754, -3.614, 17.268], [-1.244, -2.154, 17.28], [-5.429, -9.38, 19.422], [-2.881, -7.922, 19.46], [-5.421, -6.479, 19.413], [-2.878, -2.199, 19.433], [-0.368, -0.732, 19.446], [-2.876, -5.054, 19.429], [-5.387, -3.591, 19.433]]}}, {"contact_face": "(311)", "contact_strains_percent": [5.2, -4.8], "area_angstrom2": 38.0, "formula": "C102Pd33", "electron_barrier_eV": 3.96, "hole_barrier_eV": 1.34, "interface_energy_J_per_m2": 3.57, "k_mesh": [6, 4, 1], "largest_force_eV_per_angstrom": 0.282, "relaxation_settled": true, "thickest_mixed_layer_angstrom": 0.0, "contact_atoms": 33, "contact_atoms_over_3.6_angstrom_from_the_semiconductors": 21, "structure_from_the_learned_potential": {"lattice_angstrom": [[-5.035, 0.0, 0.0], [-2.518, -7.553, 0.0], [-1.947, -0.373, 28.495]], "species": ["Pd", "Pd", "Pd", "Pd", "Pd", "Pd", "Pd", "Pd", "Pd", "C", "C", "C", "C", "C", "C", "C", "C", "C", "C", "C", "C", "C", "C", "C", "C", "C", "C", "C", "C", "C", "C", "C", "C", "C", "C", "C", "C", "C", "C", "C", "C", "C", "C", "C", "C", "C", "C", "C", "C", "C", "C", "C", "C", "C", "C", "C", "C", "C", "C", "C", "C", "C", "C", "C", "C", "C", "C", "C", "C", "C", "C", "C", "C", "C", "C", "C", "C", "C", "C", "C", "C", "C", "C", "C", "C", "C", "C", "C", "C", "C", "C", "C", "C", "C", "C", "C", "C", "C", "C", "C", "C", "C", "C", "C", "C", "C", "C", "C", "C", "C", "C", "Pd", "Pd", "Pd", "Pd", "Pd", "Pd", "Pd", "Pd", "Pd", "Pd", "Pd", "Pd", "Pd", "Pd", "Pd", "Pd", "Pd", "Pd", "Pd", "Pd", "Pd", "Pd", "Pd", "Pd"], "cartesian_positions_angstrom": [[-4.15, -5.988, -10.317], [-5.159, -3.554, -10.275], [-0.779, -1.002, -10.186], [-2.864, -2.698, -9.011], [-3.145, -0.093, -8.939], [-1.937, -5.181, -8.931], [-5.35, -2.516, -7.777], [-4.601, -5.08, -7.755], [-2.95, -7.446, -7.744], [-2.344, -2.528, -7.096], [-2.384, -0.022, -7.069], [-2.637, -5.017, -7.047], [-2.501, -1.283, -6.264], [-2.491, -3.754, -6.253], [-5.077, -1.254, -6.218], [-5.016, -3.782, -6.21], [-5.02, -6.391, -6.209], [-2.543, -6.195, -6.19], [-3.793, -1.264, -5.398], [-6.298, -6.3, -5.37], [-3.774, -3.748, -5.354], [-6.268, -3.803, -5.346], [-1.251, -1.264, -5.324], [-3.783, -6.289, -5.312], [-6.299, -7.564, -4.468], [-3.779, -2.507, -4.454], [-6.285, -5.048, -4.445], [-3.782, -5.027, -4.442], [-1.255, -2.526, -4.441], [-3.777, -7.553, -4.435], [-5.036, -5.036, -3.561], [-5.036, -2.518, -3.561], [-2.518, -5.036, -3.561], [-2.518, -2.518, -3.561], [-2.518, 0.0, -3.561], [0.0, 0.0, -3.561], [-5.036, -3.777, -2.67], [-5.036, -1.259, -2.67], [-2.518, -3.777, -2.67], [-2.518, -1.259, -2.67], [-5.036, -6.294, -2.67], [-2.518, -6.294, -2.67], [-3.777, -6.294, -1.78], [-3.777, -3.777, -1.78], [-6.294, -6.294, -1.78], [-6.294, -3.777, -1.78], [-1.259, -1.259, -1.78], [-3.777, -1.259, -1.78], [-3.777, -5.036, -0.89], [-3.777, -2.518, -0.89], [-6.294, -5.036, -0.89], [-1.259, -2.518, -0.89], [-1.259, 0.0, -0.89], [-3.777, 0.0, -0.89], [-2.518, -7.553, 0.0], [-2.518, -5.036, 0.0], [-5.036, -7.553, 0.0], [-5.036, -5.036, 0.0], [-5.036, -2.518, 0.0], [-2.518, -2.518, 0.0], [-2.518, -6.294, 0.89], [-2.518, -3.777, 0.89], [-5.036, -6.294, 0.89], [-5.036, -3.777, 0.89], [-5.036, -1.259, 0.89], [-2.518, -1.259, 0.89], [-3.777, -1.259, 1.78], [-6.294, -6.294, 1.78], [-1.259, -1.259, 1.78], [-3.777, -6.294, 1.78], [-3.777, -3.777, 1.78], [-1.259, -3.777, 1.78], [-6.294, -7.553, 2.67], [-6.294, -5.036, 2.67], [-3.777, -7.553, 2.67], [-3.777, -5.036, 2.67], [-3.777, -2.518, 2.67], [-1.259, -2.518, 2.67], [-2.518, -2.518, 3.561], [-5.036, -7.553, 3.561], [-5.036, -2.518, 3.561], [-2.518, -7.553, 3.561], [-2.518, -5.036, 3.561], [-5.036, -5.036, 3.561], [-5.032, -1.256, 4.445], [-2.516, -3.781, 4.447], [-2.507, -1.257, 4.45], [-2.511, -6.29, 4.446], [-5.031, -6.294, 4.454], [-5.034, -3.782, 4.457], [-3.77, -3.779, 5.315], [-3.773, -1.249, 5.323], [-1.248, -1.257, 5.34], [-3.77, -6.298, 5.33], [-6.291, -6.281, 5.34], [-1.265, -3.778, 5.354], [-3.768, -2.511, 6.191], [-3.763, -5.037, 6.211], [-6.292, -7.527, 6.236], [-1.241, -0.029, 6.238], [-1.244, -2.51, 6.252], [-6.308, -5.03, 6.277], [-5.001, -2.603, 7.087], [-5.016, -0.002, 7.081], [-2.527, -2.41, 7.086], [-2.55, -5.025, 7.106], [-5.023, -7.528, 7.133], [-5.017, -5.047, 7.142], [-2.637, -1.228, 7.938], [-4.898, -3.784, 7.943], [-4.863, -6.288, 7.965], [-2.933, -3.696, 8.628], [-4.588, -1.333, 8.637], [-2.829, -6.344, 8.651], [-5.645, -3.618, 9.813], [-1.94, -1.154, 9.826], [-5.361, -6.21, 9.891], [-2.788, -5.277, 11.097], [-4.575, -0.303, 11.138], [-3.55, -2.771, 11.218], [-4.495, -7.248, 12.283], [-5.291, -4.716, 12.291], [-1.09, -2.205, 12.278], [-3.634, -1.473, 13.543], [-7.0, -6.521, 13.482], [-2.785, -4.004, 13.519], [-5.314, -3.335, 14.688], [-1.112, -0.811, 14.7], [-4.484, -5.866, 14.682], [-1.976, -5.199, 15.837], [-2.8, -2.667, 15.891], [-3.622, -0.159, 15.881], [-3.601, -6.992, 17.144], [-4.516, -4.481, 17.059], [-5.325, -1.958, 17.088]]}, "structure_relaxed_in_r2scan": {"lattice_angstrom": [[-5.035, 0.0, 0.0], [-2.518, -7.553, 0.0], [-1.978, -0.369, 28.524]], "species": ["Pd", "Pd", "Pd", "Pd", "Pd", "Pd", "Pd", "Pd", "Pd", "C", "C", "C", "C", "C", "C", "C", "C", "C", "C", "C", "C", "C", "C", "C", "C", "C", "C", "C", "C", "C", "C", "C", "C", "C", "C", "C", "C", "C", "C", "C", "C", "C", "C", "C", "C", "C", "C", "C", "C", "C", "C", "C", "C", "C", "C", "C", "C", "C", "C", "C", "C", "C", "C", "C", "C", "C", "C", "C", "C", "C", "C", "C", "C", "C", "C", "C", "C", "C", "C", "C", "C", "C", "C", "C", "C", "C", "C", "C", "C", "C", "C", "C", "C", "C", "C", "C", "C", "C", "C", "C", "C", "C", "C", "C", "C", "C", "C", "C", "C", "C", "C", "Pd", "Pd", "Pd", "Pd", "Pd", "Pd", "Pd", "Pd", "Pd", "Pd", "Pd", "Pd", "Pd", "Pd", "Pd", "Pd", "Pd", "Pd", "Pd", "Pd", "Pd", "Pd", "Pd", "Pd"], "cartesian_positions_angstrom": [[-4.17, -5.969, -10.336], [-5.138, -3.529, -10.255], [-0.764, -0.976, -10.206], [-2.838, -2.688, -9.001], [-3.127, -0.092, -8.936], [-1.949, -5.204, -8.94], [-5.355, -2.526, -7.769], [-4.618, -5.073, -7.766], [-2.934, -7.466, -7.754], [-2.337, -2.528, -7.089], [-2.376, -0.015, -7.068], [-2.65, -5.03, -7.057], [-2.506, -1.281, -6.256], [-2.493, -3.765, -6.25], [-5.08, -1.244, -6.219], [-5.019, -3.793, -6.213], [-5.008, -6.377, -6.207], [-2.54, -6.208, -6.191], [-3.798, -1.262, -5.388], [-6.293, -6.297, -5.37], [-3.776, -3.755, -5.356], [-6.27, -3.8, -5.347], [-1.258, -1.258, -5.322], [-3.775, -6.29, -5.307], [-6.298, -7.558, -4.468], [-3.781, -2.516, -4.457], [-6.288, -5.044, -4.452], [-3.779, -5.026, -4.441], [-1.255, -2.52, -4.444], [-3.778, -7.553, -4.43], [-5.036, -5.036, -3.561], [-5.036, -2.518, -3.561], [-2.518, -5.036, -3.561], [-2.518, -2.518, -3.561], [-2.518, 0.0, -3.561], [0.0, 0.0, -3.561], [-5.036, -3.777, -2.67], [-5.036, -1.259, -2.67], [-2.518, -3.777, -2.67], [-2.518, -1.259, -2.67], [-5.036, -6.294, -2.67], [-2.518, -6.294, -2.67], [-3.777, -6.294, -1.78], [-3.777, -3.777, -1.78], [-6.294, -6.294, -1.78], [-6.294, -3.777, -1.78], [-1.259, -1.259, -1.78], [-3.777, -1.259, -1.78], [-3.777, -5.036, -0.89], [-3.777, -2.518, -0.89], [-6.294, -5.036, -0.89], [-1.259, -2.518, -0.89], [-1.259, 0.0, -0.89], [-3.777, 0.0, -0.89], [-2.518, -7.553, 0.0], [-2.518, -5.036, 0.0], [-5.036, -7.553, 0.0], [-5.036, -5.036, 0.0], [-5.036, -2.518, 0.0], [-2.518, -2.518, 0.0], [-2.518, -6.294, 0.89], [-2.518, -3.777, 0.89], [-5.036, -6.294, 0.89], [-5.036, -3.777, 0.89], [-5.036, -1.259, 0.89], [-2.518, -1.259, 0.89], [-3.777, -1.259, 1.78], [-6.294, -6.294, 1.78], [-1.259, -1.259, 1.78], [-3.777, -6.294, 1.78], [-3.777, -3.777, 1.78], [-1.259, -3.777, 1.78], [-6.294, -7.553, 2.67], [-6.294, -5.036, 2.67], [-3.777, -7.553, 2.67], [-3.777, -5.036, 2.67], [-3.777, -2.518, 2.67], [-1.259, -2.518, 2.67], [-2.518, -2.518, 3.561], [-5.036, -7.553, 3.561], [-5.036, -2.518, 3.561], [-2.518, -7.553, 3.561], [-2.518, -5.036, 3.561], [-5.036, -5.036, 3.561], [-5.037, -1.256, 4.448], [-2.514, -3.781, 4.449], [-2.516, -1.256, 4.451], [-2.514, -6.293, 4.453], [-5.038, -6.294, 4.458], [-5.042, -3.778, 4.454], [-3.774, -3.79, 5.319], [-3.777, -1.249, 5.332], [-1.256, -1.274, 5.343], [-3.773, -6.305, 5.338], [-6.299, -6.289, 5.353], [-1.266, -3.78, 5.362], [-3.775, -2.523, 6.189], [-3.775, -5.043, 6.222], [-6.29, -7.531, 6.247], [-1.24, -0.031, 6.242], [-1.256, -2.522, 6.269], [-6.316, -5.037, 6.287], [-5.002, -2.604, 7.084], [-5.019, -0.027, 7.097], [-2.546, -2.433, 7.091], [-2.56, -5.027, 7.12], [-5.018, -7.534, 7.147], [-5.023, -5.054, 7.152], [-2.658, -1.246, 7.951], [-4.893, -3.78, 7.958], [-4.858, -6.294, 7.986], [-2.922, -3.71, 8.659], [-4.614, -1.326, 8.642], [-2.837, -6.338, 8.662], [-5.644, -3.595, 9.824], [-1.97, -1.151, 9.838], [-5.367, -6.185, 9.898], [-2.74, -5.316, 11.122], [-4.554, -0.347, 11.134], [-3.509, -2.822, 11.235], [-4.485, -7.269, 12.292], [-5.276, -4.734, 12.303], [-1.079, -2.226, 12.305], [-3.638, -1.488, 13.55], [-7.002, -6.54, 13.496], [-2.79, -4.024, 13.547], [-5.308, -3.339, 14.716], [-1.113, -0.822, 14.712], [-4.486, -5.871, 14.701], [-1.969, -5.19, 15.864], [-2.784, -2.664, 15.914], [-3.62, -0.161, 15.9], [-3.626, -6.979, 17.144], [-4.507, -4.465, 17.094], [-5.325, -1.942, 17.117]]}}, {"contact_face": "(100)", "contact_strains_percent": [1.9, 1.9], "area_angstrom2": 31.7, "formula": "C105Pd28", "electron_barrier_eV": 4.28, "hole_barrier_eV": 1.01, "interface_energy_J_per_m2": 4.14, "k_mesh": [6, 6, 1], "largest_force_eV_per_angstrom": 0.233, "relaxation_settled": true, "thickest_mixed_layer_angstrom": 0.0, "contact_atoms": 28, "contact_atoms_over_3.6_angstrom_from_the_semiconductors": 20, "structure_from_the_learned_potential": {"lattice_angstrom": [[2.518, 5.035, 0.0], [-5.035, 2.518, 0.0], [-0.626, 0.6, 32.88]], "species": ["Pd", "Pd", "Pd", "Pd", "Pd", "Pd", "Pd", "Pd", "C", "C", "C", "C", "C", "C", "C", "C", "C", "C", "C", "C", "C", "C", "C", "C", "C", "C", "C", "C", "C", "C", "C", "C", "C", "C", "C", "C", "C", "C", "C", "C", "C", "C", "C", "C", "C", "C", "C", "C", "C", "C", "C", "C", "C", "C", "C", "C", "C", "C", "C", "C", "C", "C", "C", "C", "C", "C", "C", "C", "C", "C", "C", "C", "C", "C", "C", "C", "C", "C", "C", "C", "C", "C", "C", "C", "C", "C", "C", "C", "C", "C", "C", "C", "C", "C", "C", "C", "C", "C", "C", "C", "C", "C", "C", "C", "C", "C", "C", "C", "C", "C", "C", "C", "C", "Pd", "Pd", "Pd", "Pd", "Pd", "Pd", "Pd", "Pd", "Pd", "Pd", "Pd", "Pd", "Pd", "Pd", "Pd", "Pd", "Pd", "Pd", "Pd", "Pd"], "cartesian_positions_angstrom": [[-0.63, 2.462, -12.671], [0.618, 5.089, -12.674], [-1.854, 6.323, -12.61], [-3.186, 3.75, -12.615], [1.317, 3.453, -10.76], [-1.326, 4.098, -10.754], [0.222, 1.094, -10.413], [-2.732, 1.418, -10.412], [-1.255, 1.253, -8.956], [1.776, 3.766, -8.826], [-1.778, 3.782, -8.819], [-3.399, 3.764, -8.776], [-1.634, 6.299, -8.779], [1.319, 5.044, -8.082], [-1.315, 2.501, -8.084], [-3.69, 5.041, -8.008], [-1.346, 5.025, -8.005], [-3.775, 2.515, -7.968], [-0.003, 5.007, -7.192], [0.005, 2.554, -7.187], [0.008, 0.067, -7.087], [-2.525, 2.452, -7.09], [-2.518, 5.029, -7.022], [0.007, 3.78, -6.263], [-0.001, 1.297, -6.237], [0.001, 6.262, -6.234], [-2.515, 3.752, -6.195], [-2.517, 6.312, -6.203], [-1.258, 1.26, -5.342], [1.262, 3.787, -5.338], [-1.25, 3.768, -5.34], [-3.782, 3.775, -5.327], [-1.258, 6.291, -5.33], [1.257, 5.037, -4.447], [-1.257, 5.032, -4.448], [-1.255, 2.519, -4.45], [-3.778, 2.513, -4.445], [1.258, 2.521, -4.448], [0.0, 5.036, -3.561], [-2.518, 2.518, -3.561], [-2.518, 5.036, -3.561], [0.0, 0.0, -3.561], [0.0, 2.518, -3.561], [0.0, 6.294, -2.67], [-2.518, 3.777, -2.67], [-2.518, 6.294, -2.67], [0.0, 1.259, -2.67], [0.0, 3.777, -2.67], [1.259, 3.777, -1.78], [-1.259, 1.259, -1.78], [-1.259, 3.777, -1.78], [-1.259, 6.294, -1.78], [-3.777, 3.777, -1.78], [1.259, 5.036, -0.89], [-1.259, 2.518, -0.89], [-1.259, 5.036, -0.89], [-3.777, 2.518, -0.89], [1.259, 2.518, -0.89], [-2.518, 5.036, 0.0], [0.0, 0.0, 0.0], [0.0, 2.518, 0.0], [0.0, 5.036, 0.0], [-2.518, 2.518, 0.0], [-2.518, 6.294, 0.89], [0.0, 1.259, 0.89], [0.0, 3.777, 0.89], [-2.518, 1.259, 0.89], [-2.518, 3.777, 0.89], [-1.259, 3.777, 1.78], [-1.259, 6.294, 1.78], [-3.777, 3.777, 1.78], [1.259, 3.777, 1.78], [-1.259, 1.259, 1.78], [-1.259, 5.036, 2.67], [-3.777, 2.518, 2.67], [1.259, 2.518, 2.67], [1.259, 5.036, 2.67], [-1.259, 2.518, 2.67], [0.0, 2.518, 3.561], [0.0, 5.036, 3.561], [-2.518, 2.518, 3.561], [-2.518, 5.036, 3.561], [0.0, 0.0, 3.561], [-2.518, 3.78, 4.444], [0.006, 3.777, 4.448], [-0.002, 1.258, 4.448], [-2.514, 6.296, 4.449], [-0.003, 6.291, 4.45], [-3.78, 3.776, 5.328], [-1.254, 3.778, 5.328], [1.27, 3.786, 5.338], [-1.26, 6.296, 5.342], [-1.268, 1.25, 5.338], [-3.755, 5.04, 6.196], [-1.279, 2.515, 6.198], [-3.81, 2.518, 6.24], [-1.23, 5.038, 6.237], [1.26, 5.035, 6.273], [0.0, 2.517, 7.016], [-2.454, 5.029, 7.088], [-2.58, 2.525, 7.092], [0.026, 5.025, 7.19], [2.488, 5.044, 7.192], [-2.511, 3.779, 7.971], [-0.006, 1.349, 8.004], [0.013, 3.684, 8.006], [-2.501, 6.24, 8.082], [-2.528, 1.313, 8.082], [-3.765, 4.15, 8.78], [-1.261, 3.396, 8.783], [1.256, 3.254, 8.822], [-1.248, 1.771, 8.824], [-1.255, 6.289, 8.958], [-3.606, 2.732, 10.412], [-1.423, 4.815, 10.417], [0.928, 3.69, 10.761], [-0.938, 1.298, 10.757], [-1.286, 3.162, 12.61], [-3.75, 4.347, 12.618], [-2.457, 6.904, 12.666], [-0.048, 5.636, 12.677], [-0.634, 1.245, 14.536], [-3.149, 2.504, 14.556], [0.637, 3.745, 14.532], [-1.885, 4.996, 14.552], [-2.523, 6.895, 16.436], [0.004, 5.636, 16.44], [-3.779, 4.387, 16.441], [-1.255, 3.123, 16.446], [-1.897, 5.002, 18.344], [0.64, 3.755, 18.35], [-3.163, 2.488, 18.325], [-0.619, 1.234, 18.33]]}, "structure_relaxed_in_r2scan": {"lattice_angstrom": [[2.518, 5.035, 0.0], [-5.035, 2.518, 0.0], [-0.62, 0.639, 32.82]], "species": ["Pd", "Pd", "Pd", "Pd", "Pd", "Pd", "Pd", "Pd", "C", "C", "C", "C", "C", "C", "C", "C", "C", "C", "C", "C", "C", "C", "C", "C", "C", "C", "C", "C", "C", "C", "C", "C", "C", "C", "C", "C", "C", "C", "C", "C", "C", "C", "C", "C", "C", "C", "C", "C", "C", "C", "C", "C", "C", "C", "C", "C", "C", "C", "C", "C", "C", "C", "C", "C", "C", "C", "C", "C", "C", "C", "C", "C", "C", "C", "C", "C", "C", "C", "C", "C", "C", "C", "C", "C", "C", "C", "C", "C", "C", "C", "C", "C", "C", "C", "C", "C", "C", "C", "C", "C", "C", "C", "C", "C", "C", "C", "C", "C", "C", "C", "C", "C", "C", "Pd", "Pd", "Pd", "Pd", "Pd", "Pd", "Pd", "Pd", "Pd", "Pd", "Pd", "Pd", "Pd", "Pd", "Pd", "Pd", "Pd", "Pd", "Pd", "Pd"], "cartesian_positions_angstrom": [[-0.652, 2.444, -12.663], [0.626, 5.077, -12.667], [-1.855, 6.317, -12.638], [-3.204, 3.735, -12.644], [1.328, 3.436, -10.748], [-1.348, 4.104, -10.757], [0.229, 1.061, -10.393], [-2.747, 1.441, -10.395], [-1.258, 1.258, -8.956], [1.776, 3.774, -8.826], [-1.777, 3.777, -8.827], [-3.393, 3.77, -8.793], [-1.643, 6.305, -8.791], [1.305, 5.051, -8.089], [-1.305, 2.501, -8.09], [-3.687, 5.048, -8.008], [-1.354, 5.023, -8.01], [-3.772, 2.519, -7.974], [-0.014, 5.008, -7.198], [0.011, 2.546, -7.193], [0.01, 0.059, -7.1], [-2.523, 2.455, -7.095], [-2.52, 5.04, -7.021], [-0.003, 3.779, -6.274], [0.001, 1.286, -6.244], [0.007, 6.262, -6.241], [-2.523, 3.759, -6.204], [-2.514, 6.317, -6.198], [-1.254, 1.26, -5.348], [1.253, 3.787, -5.346], [-1.259, 3.767, -5.346], [-3.78, 3.78, -5.33], [-1.252, 6.291, -5.332], [1.258, 5.039, -4.453], [-1.256, 5.031, -4.45], [-1.258, 2.516, -4.452], [-3.777, 2.517, -4.446], [1.257, 2.524, -4.45], [0.0, 5.036, -3.561], [-2.518, 2.518, -3.561], [-2.518, 5.036, -3.561], [0.0, 0.0, -3.561], [0.0, 2.518, -3.561], [0.0, 6.294, -2.67], [-2.518, 3.777, -2.67], [-2.518, 6.294, -2.67], [0.0, 1.259, -2.67], [0.0, 3.777, -2.67], [1.259, 3.777, -1.78], [-1.259, 1.259, -1.78], [-1.259, 3.777, -1.78], [-1.259, 6.294, -1.78], [-3.777, 3.777, -1.78], [1.259, 5.036, -0.89], [-1.259, 2.518, -0.89], [-1.259, 5.036, -0.89], [-3.777, 2.518, -0.89], [1.259, 2.518, -0.89], [-2.518, 5.036, 0.0], [0.0, 0.0, 0.0], [0.0, 2.518, 0.0], [0.0, 5.036, 0.0], [-2.518, 2.518, 0.0], [-2.518, 6.294, 0.89], [0.0, 1.259, 0.89], [0.0, 3.777, 0.89], [-2.518, 1.259, 0.89], [-2.518, 3.777, 0.89], [-1.259, 3.777, 1.78], [-1.259, 6.294, 1.78], [-3.777, 3.777, 1.78], [1.259, 3.777, 1.78], [-1.259, 1.259, 1.78], [-1.259, 5.036, 2.67], [-3.777, 2.518, 2.67], [1.259, 2.518, 2.67], [1.259, 5.036, 2.67], [-1.259, 2.518, 2.67], [0.0, 2.518, 3.561], [0.0, 5.036, 3.561], [-2.518, 2.518, 3.561], [-2.518, 5.036, 3.561], [0.0, 0.0, 3.561], [-2.519, 3.777, 4.446], [0.004, 3.779, 4.451], [-0.007, 1.257, 4.45], [-2.516, 6.296, 4.453], [-0.004, 6.293, 4.453], [-3.781, 3.771, 5.33], [-1.257, 3.783, 5.331], [1.268, 3.781, 5.346], [-1.26, 6.297, 5.348], [-1.27, 1.254, 5.346], [-3.759, 5.032, 6.2], [-1.281, 2.522, 6.199], [-3.809, 2.516, 6.244], [-1.229, 5.04, 6.241], [1.256, 5.036, 6.276], [-0.003, 2.518, 7.02], [-2.458, 5.029, 7.095], [-2.58, 2.528, 7.097], [0.026, 5.024, 7.198], [2.486, 5.047, 7.198], [-2.518, 3.779, 7.973], [-0.012, 1.351, 8.008], [0.012, 3.683, 8.008], [-2.501, 6.247, 8.09], [-2.534, 1.308, 8.089], [-3.768, 4.161, 8.792], [-1.269, 3.392, 8.792], [1.257, 3.259, 8.826], [-1.256, 1.775, 8.827], [-1.259, 6.294, 8.956], [-3.58, 2.749, 10.394], [-1.451, 4.807, 10.392], [0.921, 3.69, 10.751], [-0.928, 1.327, 10.754], [-1.294, 3.189, 12.637], [-3.749, 4.358, 12.642], [-2.464, 6.91, 12.658], [-0.066, 5.671, 12.666], [-0.639, 1.266, 14.506], [-3.157, 2.516, 14.557], [0.638, 3.777, 14.503], [-1.891, 5.024, 14.558], [-2.531, 6.917, 16.407], [-0.0, 5.656, 16.409], [-3.782, 4.412, 16.41], [-1.255, 3.144, 16.411], [-1.887, 5.022, 18.311], [0.634, 3.782, 18.313], [-3.164, 2.515, 18.26], [-0.633, 1.258, 18.264]]}}], "run_times": ["structure search with the learned potential PET-MAD, 3 runs (133 to 225 atoms): 1,034 to 1,420 s each on 16 vCPUs (AMD EPYC).", "r²SCAN relaxation in our DFT code, 3 runs (133 to 225 atoms): 323 to 452 s each on 16 vCPUs (AMD EPYC).", "r²SCAN single point in our DFT code (225 atoms): 1,433 s on 16 vCPUs (AMD EPYC).", "r²SCAN single point in our DFT code, 2 runs (133 to 135 atoms): 105 to 184 s each on 16 vCPUs (AMD EPYC)."]}